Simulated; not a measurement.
{"formula": "Na2(HF2)F2", "space_group": "P2/m", "property": "band gap", "method": {"name": "HSE06, without phonons or spin–orbit coupling", "program": "dft", "known_error": "We have no test on such magnets, and in our tests on 44 magnetic insulators of 3d metals HSE06 missed the measured gap by 0.7 eV on average."}, "notes": ["Coordinates of k are in the reciprocal axes of the conventional cell.", "The remaining notes are on the crystal's structure and ground state.", "r²SCAN can choose the wrong magnetic order, or give one to a crystal that really has none."], "caution": "The crystal's structure or ground state is in some doubt; see the notes after the results.", "structure": {"cell": {"a": 4.642, "b": 3.512, "c": 5.969, "beta": 110.8}, "sites": [["Na", "1a", 0, 0, 0], ["Na", "1h", 0.5, 0.5, 0.5], ["H", "1c", 0, 0, 0.5], ["F", "2m", 0.1678, 0, 0.4018], ["F", "2n", 0.35, 0.5, 0.0805]], "relaxed_in": "r²SCAN", "starting_structure": "a calculated one from the Materials Project"}, "values": {"band_gap_eV": 4.2, "gap_type": "direct", "valence_top_at": "zone-boundary point k = (0.5, 0, −0.5)", "conduction_bottom_at": "zone-boundary point k = (0.5, 0, −0.5)", "least_direct_gap_eV": 4.2, "sizes_of_the_largest_moments_within_atomic_spheres_μB": {"F": 0.48}}, "ground_state": {"method": "r²SCAN", "program": "dft", "energy_above_hull_meV_per_atom": 41, "band_gap_eV": 2.25, "magnetic_order": "ferromagnetic", "kind_of_order_is_decided_in_this_method": false}, "notes_on_the_results": {"notes": ["Both edges belong to the minority spin.", "The remaining notes are on the crystal's structure and ground state.", "The magnetic order is undecided, since the lowest states are too close to rank with confidence.", "The gap depends on the order: in r²SCAN and on the same k-points, another state, with opposed spins and no net moment, has a gap that is 0.10 eV wider."]}, "run_times": {"this_property": ["HSE06 single point with band energies (7 atoms, 80 k-points, bands at 6 k-points, spin-polarised): 17 s on 16 vCPUs (Intel Xeon)."]}}